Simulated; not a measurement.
{"formula": "MgZrPd2Cu2Al2", "space_group": "P-4m2", "property": "electric field gradients and quadrupole couplings", "method": {"name": "r²SCAN", "program": "our DFT code", "known_error": "In our tests on 74 crystals, 83 quadrupole couplings of various elements lay typically 10% from the measured ones, and within 25% four times in five, though small ones can be far off."}, "notes": ["The gradients are for atoms at rest. Vzz is the tensor's principal value of largest size. A coupling is the size of eQVzz/h, for the isotope's tabulated quadrupole moment Q (Stone, IAEA, INDC(NDS)-0833, 2021). A site's number counts its element's sites in the structure's order.", "The gradient at Pd is what is left of large parts that cancel. In our repeats of gradients over 0.3 × 10²¹ V/m² that passed our other checks, our DFT code's and VASP's sizes differed by over a quarter at 3 of 36 sites of Pd and 12 of 55 of Pt."], "caution": "Some of these results are doubtful; see the notes after them.", "structure": {"cell": {"a": 4.441, "c": 6.19}, "sites": [["Mg", "1a", 0, 0, 0], ["Zr", "1c", 0.5, 0.5, 0.5], ["Pd", "2g", 0, 0.5, 0.2512], ["Cu", "2g", 0, 0.5, 0.7601], ["Al", "1b", 0.5, 0.5, 0], ["Al", "1d", 0, 0, 0.5]], "relaxed_in": "r²SCAN", "starting_structure": "a calculated one from the Open Quantum Materials Database"}, "values": {"sites": {"Mg": {"Vzz_1e21_V_per_m2": 0.28, "asymmetry": 0.0, "isotope": "25Mg", "quadrupole_coupling_size_MHz": 1.34, "highest_NQR_line_MHz": 0.402}, "Zr": {"Vzz_1e21_V_per_m2": -3.05, "asymmetry": 0.0, "isotope": "91Zr", "quadrupole_coupling_size_MHz": 13.0, "highest_NQR_line_MHz": 3.9}, "Pd": {"Vzz_1e21_V_per_m2": -1.31, "asymmetry": 0.21, "isotope": "105Pd", "quadrupole_coupling_size_MHz": 20.8, "highest_NQR_line_MHz": 6.2}, "Cu": {"Vzz_1e21_V_per_m2": 1.23, "asymmetry": 0.69, "Vzz_axis": "at right angles to c", "isotope": "63Cu", "quadrupole_coupling_size_MHz": 6.56, "highest_NQR_line_MHz": 3.53}, "Al1": {"Vzz_1e21_V_per_m2": -2.37, "asymmetry": 0.0, "isotope": "27Al", "quadrupole_coupling_size_MHz": 8.4, "highest_NQR_line_MHz": 2.52}, "Al2": {"Vzz_1e21_V_per_m2": 1.35, "asymmetry": 0.0, "isotope": "27Al", "quadrupole_coupling_size_MHz": 4.78, "highest_NQR_line_MHz": 1.44}}}, "ground_state": {"method": "r²SCAN", "program": "our DFT code", "energy_above_hull_meV_per_atom": 99, "magnetic_order": "none"}, "notes_on_the_results": {"notes": ["By Löwdin's projections, Cu's d orbitals hold 9.74 electrons, and dxy + dx²−y² − (dxz + dyz)/2 − dz² is −0.02, with z along the axis of Vzz. These counts move charge from anions to cations, so they compare only between sites with like neighbours, and to about 0.03 electron. A positive imbalance makes Vzz more positive, but uneven p orbitals, which aren't counted, often outweigh it.", "At Mg, Zr, Pd, Al1 and Al2, a coarser mesh of k-points may change the gradient by up to a quarter, or by 0.04 × 10²¹ V/m² where it is small."]}, "run_times": {"this_property": ["Our DFT code, r²SCAN single point with electric field gradients (8 atoms, 3,042 k-points): 24 s on 16 vCPUs (AMD EPYC).", "Our DFT code, r²SCAN single point with electric field gradients (8 atoms, 1,400 k-points): 40 s on 4 vCPUs (Intel Xeon).", "Our DFT code, r²SCAN single point (8 atoms, 720 k-points): 45 s on 4 vCPUs (Intel Xeon).", "Together these used 12 vCPU-minutes."]}}